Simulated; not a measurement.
{"formula": "La4Rh4O11", "space_group": "Pm", "property": "relaxed structure and formation energy", "method": {"name": "r²SCAN", "program": "dft", "known_error": "On oxides and halides in our tests, it missed measured formation enthalpies by 0.07 eV per atom and volumes by 1% on average. Its competing phases and elements may have used any of our builds. Put on one zero, their energies agreed within 0.13 meV per atom in nine of ten, but about one magnetic run in fifty ended in another state."}, "notes": ["A learned potential took the relaxation's first steps, and DFT finished it. No distortion of lower symmetry was looked for, except any that an order of spins or orbitals brings, so the crystal may be unstable against one.", "The hull is built from a list of measured and predicted phases of these elements, in the same method. Most of those were relaxed by a learned potential and then loosely by DFT, which in a few left the potential's cell as it was.", "In our tests the cohesive energies of 22 transition metals missed by 0.4 eV per atom on average, and a compound carries its elements' errors in proportion.", "A label such as La1 counts that element's sites, in the structure's order.", "The formation energy is relative to double hcp La, fcc Rh and O₂ molecules.", "Our list of phases has no other structure of this formula, so none was compared."], "caution": "Some of these results are doubtful; see the notes after them.", "structure": {"cell": {"a": 5.487, "b": 7.77, "c": 5.782, "beta": 90.21}, "sites": [["La", "1a", 0, 0, 0], ["La", "1a", 0.4714, 0, 0.5058], ["La", "1b", 0.4886, 0.5, 0.6335], ["La", "1b", 0.9536, 0.5, 0.1336], ["Rh", "2c", 0.4788, 0.2528, 0.0682], ["Rh", "2c", 0.9835, 0.27, 0.5689], ["O", "1a", 0.5805, 0, 0.0922], ["O", "1a", 0.9009, 0, 0.5873], ["O", "1b", 0.3724, 0.5, 0.045], ["O", "2c", 0.1744, 0.2097, 0.2678], ["O", "2c", 0.2871, 0.2079, 0.7674], ["O", "2c", 0.6696, 0.3021, 0.3718], ["O", "2c", 0.7833, 0.3051, 0.8653]], "relaxed_in": "r²SCAN", "before_relaxation": {"source": "a calculated one from the Open Quantum Materials Database", "space_group": "Pm", "cell": {"a": 5.446, "b": 7.749, "c": 5.844, "beta": 90.27}, "sites": [["La", "1a", 0, 0, 0], ["La", "1a", 0.4635, 0, 0.5058], ["La", "1b", 0.4869, 0.5, 0.6451], ["La", "1b", 0.9476, 0.5, 0.1472], ["Rh", "2c", 0.4761, 0.2524, 0.0739], ["Rh", "2c", 0.9797, 0.2701, 0.5748], ["O", "1a", 0.5855, 0, 0.1031], ["O", "1a", 0.8906, 0, 0.5967], ["O", "1b", 0.3618, 0.5, 0.0467], ["O", "2c", 0.1655, 0.2074, 0.2722], ["O", "2c", 0.2881, 0.2051, 0.7708], ["O", "2c", 0.6609, 0.3048, 0.3801], ["O", "2c", 0.7854, 0.3091, 0.8729]]}}, "values": {"formation_energy_eV_per_atom": -2.325, "energy_above_hull_meV_per_atom": 94, "cohesive_energy_eV_per_atom": 5.94, "band_gap_eV": 0.24, "gap_is_direct": false, "least_direct_gap_eV": 0.26, "density_g_per_cm3": 7.7, "volume_Å3_per_atom": 12.97, "magnetic_order": "none", "dimensions_of_bonding": 3, "is_polar": true, "nearest_neighbours_Å": {"Rh–O": 2.01, "La–O": 2.36}, "neighbours": {"La1 and La2": "8 O at 2.37 to 2.76 Å [1 more O at 3.17 to 3.23 Å]", "La3": "7 O at 2.38 to 2.64 Å and 6 Rh (2 at 3.16, 2 at 3.27 and 2 at 3.32 Å) [3 more O at 3.46 to 3.54 Å]", "La4": "7 O (3 at 2.36, 2 at 2.59 and 2 at 2.67 Å) and 2 Rh at 3.09 Å [1 more O at 3.23 Å]", "Rh1": "6 O at 2.01 to 2.08 Å [RhO₆ octahedron]", "Rh2": "5 O at 2.06 to 2.15 Å and 4 La at 3.09 to 3.32 Å [RhO₅ square pyramid]", "O1, O2 and O3": "2 Rh at 2.01 to 2.15 Å and 2 La at 2.36 to 2.47 Å", "O4, O5, O6 and O7": "2 Rh at 2.06 to 2.09 Å (147 to 151° apart) and 3 La at 2.36 to 2.76 Å"}, "shortest_distances_of_other_pairs_Å": {"Rh–Rh": 3.57, "La–La": 3.85}, "lowest_mixture_of_other_formulas": [{"formula": "LaRhO3", "space_group": "Pnma", "share_of_atoms": 0.877, "formation_energy_eV_per_atom": -2.389, "structure_is_from": "the Materials Project"}, {"formula": "La2O3", "space_group": "P-3m1", "share_of_atoms": 0.088, "formation_energy_eV_per_atom": -3.683, "structure_is_from": "the Materials Project"}, {"formula": "Rh", "share_of_atoms": 0.035}], "energy_above_that_mixture_meV_per_atom": 94}, "notes_on_the_results": {"notes": ["With a gap as narrow as this crystal's, r²SCAN can put the wrong valley lowest, as it does in Ge.", "Through their 8 O, La1 and La2 each share faces with 2 Rh, edges with 4 La and 4 Rh, and corners with 6 La and 2 Rh. Through its 7 O, La3 shares faces with 2 Rh, edges with 4 La and 2 Rh, and corners with 5 La and 4 Rh. Through its 7 O, La4 shares edges with 4 La and 6 Rh, and corners with 5 La and 2 Rh. Through its 6 O, Rh1 shares faces with 2 La, edges with 4 La, and corners with 2 La and 6 Rh (Rh–O–Rh 145 to 151°). Through its 5 O, Rh2 shares a face with 1 La, edges with 4 La, and corners with 3 La and 5 Rh (Rh–O–Rh 147 to 155°).", "No moments survive from a start with parallel spins.", "The band gap is indirect, from the zone-boundary point k = (0.5, 0.5, 0) to a point near k = (0.31, 0.5, −0.41). The least direct gap lies at a point near k = (0.5, 0.5, −0.1). Here k is in the reciprocal axes of the conventional cell.", "In r²SCAN, a gap as narrow as this crystal's is often half the real one, or less."]}, "run_times": {"relaxation_and_ground_state": ["The learned potential PET-MAD, first guess at the structure, which DFT may not use (19 atoms): 15 s on 4 vCPUs (AMD EPYC).", "r²SCAN single point, 2 runs (19 atoms): 18 s (72 k-points, light settings) and 35 s (36 k-points, spin-polarised) on 4 vCPUs (AMD EPYC).", "r²SCAN single point, 3 runs (19 atoms): from 17 s (72 k-points, spin-polarised, light settings) to 19 s (150 k-points) on 16 vCPUs (AMD EPYC), summing to 55 s.", "r²SCAN relaxation (19 atoms, 72 k-points, 6 steps): 24 s on 16 vCPUs (AMD EPYC).", "r²SCAN single point with band energies, 2 runs (19 atoms, 96 k-points): 14 s (bands at 20 k-points) and 38 s (bands at 176 k-points) on 16 vCPUs (AMD EPYC).", "Together these used 39 vCPU-minutes."]}}